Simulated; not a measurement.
{"material": "amorphous Al₀.₆Hf₀.₄O₁.₇ on 4H-SiC", "family": "amorphous insulators on GaN and silicon carbide", "design": {"channel": "4H-SiC", "host": "Al", "guest": "Hf", "share": 0.4, "nitrogen": 0}, "what": "band alignment of amorphous Al₀.₆Hf₀.₄O₁.₇ on 4H-SiC(0001)", "method": "The line-up is the mean of 10 stacks in r²SCAN, and the insulator's edges are the median of 6 vibrating cells in dielectric-dependent PBE0. All were quenched with the learned potential PET-MAD. The channel's edges are HSE06's, with spin–orbit coupling. The code is our DFT code, but for the channel's lattice and spin–orbit shift and the permittivity, which are VASP's. The interfaces are abrupt, with no interlayer. A stack has a gap if r²SCAN gives it over 0.3 eV at its one k-point. The others are averaged in, and the barriers are unsound if they are the majority. The optical permittivity is from r²SCAN in VASP.", "check_against_measurements": {"summary": "Barriers for holes were compared with 18 photoemission values from three groups, mostly of simple oxides on GaN. A change of insulator within one group's values was 0.63 eV off, against 1.03 eV for predicting no change, but among the metal oxides alone it was hardly better than predicting no change. Barriers for electrons failed the same check (1.6 eV off, no better than no change), and oxynitrides, the interface's own dipole and the other properties are unchecked.", "properties": {"barrier for holes": {"bar": "missed, with an error in a change of 0.63 eV, where 0.5 was allowed and predicting no change gives 1.03", "least_change_taken_as_resolved": "0.65 eV"}}, "failed": {"barrier for electrons": "an error in a change of 1.63 eV, against a bar of 0.50 and 1.60 for predicting no change"}}, "known_limit": "Against 12 measured cases on GaN and SiC, ten of this method's conduction edges were within about 0.8 eV, as often high as low. MgO's was about 3 eV too low, and that of an oxide of Al and Ti 1.5 eV too high. So a change in the barrier for electrons between insulators was no better than predicting none.", "caveats": ["By our own rule, a cell is partly crystallised if its cations' strongest Bragg peak is over half a perfect crystal's. Glassy ones have 0.15 to 0.4 of it, and some lie between.", "The hybrid's gaps of these glasses can miss those of real films by about 2 eV either way. Silica's is 9.9 eV against a measured 8.9 (Afanas'ev and Stesmans, 2000), and MgO's barriers on GaN are 2.3 eV for holes and 0.1 for electrons, against a measured 1.2 and 2.8 (Supardan and colleagues, 2019)."], "against_photoemission": "This very pair wasn't compared. In the check's Al₂Hf₂O₇ on 4H-SiC, the insulator's conduction edge over the channel's valence edge is 0.24 eV below one group's measured value, and the barrier for holes is 1.01 eV above one group's measured value. This design may miss by another amount.", "percent_of_stacks_with_a_gap": 100.0, "channel_gap_ev": 3.137, "values": {"electron_barrier_ev": 0.945, "hole_barrier_ev": 2.729, "insulator_gap_ev": 6.811, "density_g_cm3": 5.74, "optical_permittivity": 3.253}, "standard_errors_of_sampling": {"electron_barrier_ev": 0.08, "hole_barrier_ev": 0.109, "insulator_gap_ev": 0.089, "density_g_cm3": 0.064, "optical_permittivity": 0.026}, "partly_crystallised_but_counted_with_the_rest": {"stacks": "0 of 10", "cells_of_the_glass": "0 of 6"}, "definitions": "The barrier for holes is the channel's valence edge less the insulator's, and that for electrons is the insulator's conduction edge less the channel's. By our own rule, the glass's valence edge passes over one filled level for every 20 anions, which in oxides usually puts it 0.2 to 0.7 eV under the highest, and with nitrogen can put it further. Its conduction edge passes over up to as many empty levels that are spread over fewer than ten atoms.", "run_times": ["r²SCAN and HSE06 on the channel's crystal in our DFT code (8 atoms): 8 s on 16 vCPUs (Intel Xeon).", "melt, quench and vibrations of the glass with PET-MAD, 6 runs (108 atoms): 1,012 to 2,528 s each on 4 vCPUs (AMD EPYC, Intel Xeon).", "r²SCAN relaxation of the glass in our DFT code, 6 runs (108 atoms): 90 to 277 s each on 16 vCPUs (AMD EPYC, Intel Xeon).", "levels of the glass in our DFT code, once with HSE06 and twice with dielectric-dependent PBE0, 6 runs (108 atoms): 257 to 540 s each on 16 vCPUs (AMD EPYC, Intel Xeon).", "melt and quench of the insulator on the channel with PET-MAD, 10 runs (288 atoms): 1,234 to 1,736 s each on 16 vCPUs (AMD EPYC).", "r²SCAN relaxation of the stack in our DFT code, 10 runs (384 atoms): 197 to 408 s each on 16 vCPUs (AMD EPYC, Intel Xeon)."]}